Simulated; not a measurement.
{"formula": "PtP2O6F2", "space_group": "P-3", "property": "refractive index and optical absorption", "method": {"name": "r²SCAN+rVV10 by independent particles, moved to HSE06's gap, without excitons, local fields, phonons or spin–orbit coupling", "program": "dft", "known_error": "In our tests on 54 crystals with direct gaps over 1.2 eV, it missed the refractive index measured below the gap by 3% on average, while Abbe numbers were about a quarter too high, and absorption near the edge was often only half the measured."}, "notes": ["Local fields would lower the index and the absorption most for light polarised perpendicular to its layers. In our tests on four layered semiconductors, that index less the one within the layers was 0.2 to 0.6 too high, so a large birefringence may be half the real one, and a small one many times too small or of the wrong sign. If p, d or f levels of Pt form a band edge, spin–orbit coupling mixes them, which can brighten a weak or forbidden transition, though not one that parity forbids, and can shrink the spread between polarisations.", "If this gap lies between the filled and the empty d levels of Pt, excitations within that shell can absorb light far below it.", "The onsets share the error of HSE06's gap. We have no test on such crystals, and in our tests on nine compounds of Pd, Pt or Ir without moments, none an oxide, fluoride or chloride, HSE06 missed the measured gap by 0.3 eV on average, either way.", "Coordinates of k are in the reciprocal axes of the conventional cell.", "The remaining notes are on the crystal's structure and ground state.", "In our tests on compounds of Rh, Ir, Pd, Pt or Au with oxygen or a halogen, the gap in r²SCAN+rVV10 was typically 30 to 50% narrower than HSE06's, which may itself be too wide."], "values": {"refractive_index_at_long_wavelengths": 1.79, "electronic_permittivity": 3.2, "refractive_index_at_589_nm": 1.83, "refractive_index_at_589_nm_by_polarisation": {"across c": 1.86, "along c": 1.76}, "birefringence_at_long_wavelengths": 0.091, "birefringence_at_589_nm": 0.105, "abbe_number": 30, "onset_of_direct_absorption_at_1_per_μm_eV": 4.47, "onset_above_band_gap_eV": 0.05, "onset_of_direct_absorption_at_10_per_μm_eV": 4.6, "direct_absorption_at_589_nm_per_μm": 0, "efficiency_of_an_ideal_solar_cell_0.5_μm_thick_by_direct_absorption_percent": 0.0}, "structure": {"cell": {"a": 4.797, "c": 6.79}, "sites": [["Pt", "1a", 0, 0, 0], ["P", "2d", "1/3", "2/3", 0.2314], ["O", "6g", 0.0373, 0.3489, 0.1751], ["F", "2d", "1/3", "2/3", 0.4581]], "relaxed_in": "r²SCAN+rVV10", "starting_structure": "a calculated one from the Alexandria database"}, "ground_state": {"method": "r²SCAN+rVV10", "program": "dft", "energy_above_hull_meV_per_atom": 0, "magnetic_order": "none"}, "notes_on_the_results": {"notes": ["Every transition is moved up by 1.46 eV, which makes the least direct gap 4.47 eV, as in HSE06. The band gap in HSE06 is 4.42 eV, and without phonons nothing is absorbed between the two.", "The transition across r²SCAN+rVV10's least direct gap, at a point near k = (0.39, −0.19, 0.32), is forbidden or nearly so: its Kane energy 2|p|²/m is under 0.01 eV. The first transition at that point whose mean Kane energy is 1 eV or more lies 2.51 eV higher.", "Some polarisation reaches 1 per μm at 4.47 eV, and at 4.55 eV all of them do, a spread of 0.09 eV. By axis, it is first reached at 4.47 eV across c and 4.55 eV along c.", "Up to 11 eV, the mean ε₂, smoothed, has peaks of 2.3 at 4.9 eV, 3.2 at 6.1 eV, 4.7 at 7.1 eV and 1.5 at 8.8 eV."]}, "run_times": {"this_property": ["HSE06 single point with band energies (11 atoms, 81 k-points, bands at 7 k-points): 18 s on 16 vCPUs (AMD EPYC).", "r²SCAN+rVV10 single point with independent-particle optics, 2 runs (11 atoms, 150 k-points): 16 s (1 k-point for the optics, 23 empty bands) and 16 min (36 empty bands) on 4 vCPUs (AMD EPYC).", "Together these used 72 vCPU-minutes."]}}